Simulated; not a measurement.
{"material": "NbS on α-Ga₂O₃(0001)", "family": "contacts to zinc oxide and gallium oxide", "design": {"semiconductor": "alpha-Ga2O3", "face": "(0001)", "contact": "NbS"}, "name": "NbS on α-Ga₂O₃(0001)", "semiconductor": "alpha-Ga2O3", "semiconductor_face": "(0001)", "contact": "NbS", "contact_structure": "relaxed from COD 1539266", "contact_space_group": "P6_3/mmc", "spin": "none, so any magnetic order is left out", "terminating_element": null, "segregated_element": null, "method": "Periodic cells of alternating semiconductor and contact, each with two interfaces and its own orientation of the contact, which takes the strain. The learned potential PET-MAD chose each cell's endings and arrangement. Our DFT code then relaxed all but the semiconductor's middle in r²SCAN (PAW, 480 eV). A barrier joins r²SCAN's Fermi level to the bulk's HSE06 band edges through the electrostatic potential in that middle, with spin–orbit coupling in the valence edge. It and the interface energy are means of the cell's two interfaces. The interface energy is against the bulk semiconductor and the strained contact, whose strain energy is the learned potential's, at the chemical potentials given, which are in the middle of any range that is left free, and against the pure element for any added atoms. That with no reservoir has each cell at the potentials that favour it least, of those that the two crystals allow. A relaxation has settled once its forces are under 0.12 eV/Å and the next step promises under 0.03 eV, or once they are under 0.35 eV/Å and two steps have gained under 0.03 eV.", "check_against_measurements": {"summary": "This method failed its comparison with measurements on such contacts. Against published electron barriers of 28 contacts on ZnO and β-Ga₂O₃, it was 0.57 eV off (root mean square), and 0.28 eV too low on average. The difference between two contacts was 0.75 eV off, which is worse than the 0.25 eV of predicting none, as it makes barriers vary with the metal far more than measured ones do. Compounds and interface energies are unchecked. That comparison came before the search was made to favour stoichiometric faces, and a rerun of most of its cases was still worse than predicting none. The calculated gaps of ZnO and β-Ga₂O₃ are only 2.50 and 4.19 eV, against a measured 3.35 (as quoted in Allen's thesis, University of Canterbury, 2008) and 4.88 (as quoted by Mock et al., Physical Review B 96, 245205, 2017), so hole barriers are probably too low. So these values are this method's, and aren't known to be a real contact's.", "properties": {}}, "notes": ["with one cell, the barrier is that of the arrangement found, and another search could give a different one", "every interface is clean and at 0 K; the search lets the outer 3 to 4 Å of each crystal mix, which for a reactive metal can take up most or all of the contact, as that may be only 11 Å thick", "the search is short and can miss the lowest arrangement, and the barriers have no image lowering or band bending", "the k-mesh is shifted to leave out the zone's centre, so states at a band's very edge aren't sampled; a negative barrier means that the Fermi level lies in the band, and its size is rough", "VASP supplied the band edges' small steps from the k-mesh to the true extrema, and the spin–orbit shift", "in choosing the cells, any more or less O than a stoichiometric face has was priced at whichever end of the semiconductor's range of chemical potentials favours it least"], "electron_barrier_eV": 1.2, "hole_barrier_eV": 3.42, "hse06_band_gap_eV": 4.62, "interface_energy_J_per_m2": 0.41, "interface_energy_with_no_reservoir_J_per_m2": 1.08, "values_are": "means over the cells", "cells_without_a_result": 0, "barrier_standard_error_eV": 0.27, "barrier_standard_error_is": "from the 0.27 eV by which such a contact's cells usually scatter", "chemical_potentials_against_the_elements_eV": {"Ga": -2.59, "O": -1.72, "Nb": -1.07, "S": -1.07}, "cells": [{"contact_face": "(0001)", "contact_strains_percent": [-1.0, -1.0], "area_angstrom2": 64.5, "formula": "Ga66Nb30O99S35", "electron_barrier_eV": 1.2, "hole_barrier_eV": 3.42, "interface_energy_J_per_m2": 0.41, "k_mesh": [4, 4, 1], "largest_force_eV_per_angstrom": 0.092, "relaxation_settled": true, "thickest_mixed_layer_angstrom": 0.0, "contact_atoms": 65, "contact_atoms_over_3.6_angstrom_from_the_semiconductors": 49, "structure_from_the_learned_potential": {"lattice_angstrom": [[0.0, 8.633, 0.0], [-7.476, -4.317, 0.0], [0.408, -3.915, 41.676]], "species": ["Nb", "Nb", "Nb", "Nb", "Nb", "Nb", "Nb", "S", "S", "S", "S", "S", "S", "S", "Nb", "Ga", "Ga", "Ga", "O", "O", "O", "O", "O", "O", "O", "O", "O", "Ga", "Ga", "Ga", "Ga", "Ga", "Ga", "O", "O", "O", "O", "O", "O", "O", "O", "O", "Ga", "Ga", "Ga", "Ga", "Ga", "Ga", "O", "O", "O", "O", "O", "O", "O", "O", "O", "Ga", "Ga", "Ga", "Ga", "Ga", "Ga", "O", "O", "O", "O", "O", "O", "O", "O", "O", "Ga", "Ga", "Ga", "Ga", "Ga", "Ga", "O", "O", "O", "O", "O", "O", "O", "O", "O", "Ga", "Ga", "Ga", "Ga", "Ga", "Ga", "O", "O", "O", "O", "O", "O", "O", "O", "O", "Ga", "Ga", "Ga", "Ga", "Ga", "Ga", "O", "O", "O", "O", "O", "O", "O", "O", "O", "Ga", "Ga", "Ga", "Ga", "Ga", "Ga", "O", "O", "O", "O", "O", "O", "O", "O", "O", "Ga", "Ga", "Ga", "Ga", "Ga", "Ga", "O", "O", "O", "O", "O", "O", "O", "O", "O", "Ga", "Ga", "Ga", "Ga", "Ga", "Ga", "O", "O", "O", "O", "O", "O", "O", "O", "O", "Ga", "Ga", "Ga", "Ga", "Ga", "Ga", "O", "O", "O", "O", "O", "O", "O", "O", "O", "Ga", "Ga", "Ga", "Nb", "S", "S", "S", "S", "S", "S", "S", "Nb", "Nb", "Nb", "Nb", "Nb", "Nb", "Nb", "S", "S", "S", "S", "S", "S", "S", "Nb", "Nb", "Nb", "Nb", "Nb", "Nb", "Nb", "S", "S", "S", "S", "S", "S", "S", "Nb", "Nb", "Nb", "Nb", "Nb", "Nb", "Nb", "S", "S", "S", "S", "S", "S", "S"], "cartesian_positions_angstrom": [[-6.499, 3.889, -15.816], [-5.365, 1.093, -15.786], [-3.217, 3.513, -15.78], [-0.181, 3.027, -15.793], [-4.094, -1.975, -15.733], [-2.228, 0.315, -15.723], [-1.139, 6.004, -15.719], [-6.109, -2.681, -14.407], [-7.135, 0.471, -14.174], [-1.86, 2.244, -14.194], [-5.009, 2.91, -14.196], [-4.039, -0.17, -14.115], [-2.854, 5.281, -14.111], [-0.715, 7.855, -14.114], [-0.002, 2.852, -12.758], [-0.126, 8.392, -11.822], [-2.605, 4.526, -11.8], [-4.744, -0.017, -11.784], [-6.784, -2.857, -11.438], [-6.618, -0.211, -11.343], [-1.508, 2.988, -11.35], [-6.533, 2.745, -11.271], [-4.103, 1.574, -11.26], [-4.29, 4.263, -11.254], [-4.048, -1.572, -11.205], [-1.603, 5.895, -11.205], [-1.806, -0.039, -11.201], [-5.025, -2.906, -10.338], [-7.444, 1.409, -10.325], [-2.474, 1.47, -10.331], [-4.978, 2.865, -10.042], [-2.49, 7.187, -9.943], [0.001, 2.896, -9.652], [-5.771, 4.422, -9.056], [-5.93, 1.411, -9.051], [-3.238, 2.773, -9.042], [-5.748, -1.565, -9.008], [-0.949, 1.442, -9.018], [-0.764, 4.44, -8.991], [-3.465, 5.762, -8.969], [-0.766, 7.061, -8.968], [-3.235, 0.113, -8.967], [-7.463, 4.284, -8.14], [-4.958, 0.021, -8.133], [-2.528, 4.32, -8.131], [-4.966, 5.749, -7.537], [-0.007, 5.772, -7.528], [-2.505, 1.426, -7.535], [-6.503, -0.003, -6.767], [-6.714, -3.002, -6.768], [-1.731, 2.999, -6.768], [-4.011, 4.303, -6.742], [-6.707, 3.007, -6.743], [-4.234, 1.318, -6.739], [-4.234, -1.304, -6.74], [-1.501, 0.001, -6.743], [-1.74, 5.618, -6.732], [0.0, 2.875, -5.901], [-2.492, -1.438, -5.904], [-4.984, 2.876, -5.889], [-4.985, -0.004, -5.295], [-7.479, -4.315, -5.297], [-2.488, 4.319, -5.293], [-3.244, -0.125, -4.503], [-0.759, 1.57, -4.504], [-3.467, 2.876, -4.501], [-5.74, 4.191, -4.5], [-3.254, 5.886, -4.501], [-5.965, -1.445, -4.504], [-0.751, 4.188, -4.503], [-5.744, 1.565, -4.5], [-0.977, 7.189, -4.503], [-2.492, 1.439, -3.657], [-4.984, -2.878, -3.657], [0.0, 5.755, -3.657], [0.0, 2.878, -3.064], [-2.492, -1.439, -3.064], [-4.984, 2.878, -3.064], [-6.72, 0.128, -2.24], [-1.736, 2.75, -2.24], [-6.498, -2.878, -2.24], [-1.736, 0.128, -2.24], [-4.228, -1.567, -2.24], [-1.513, 5.755, -2.24], [-4.228, 4.445, -2.24], [-6.72, 2.75, -2.24], [-4.005, 1.439, -2.24], [-4.984, 0.0, -1.417], [-7.476, -4.316, -1.417], [-2.492, 4.316, -1.417], [-2.492, 1.439, -0.823], [-4.984, 5.755, -0.823], [-7.476, 1.439, -0.823], [-0.757, 1.311, 0.0], [-5.741, -1.311, 0.0], [-0.979, 4.316, 0.0], [-3.249, 5.627, 0.0], [-0.757, 7.322, 0.0], [-3.471, 0.0, 0.0], [-5.741, 1.311, 0.0], [-3.249, 3.006, 0.0], [-5.963, 4.316, 0.0], [0.0, 2.878, 0.823], [-2.492, -1.439, 0.823], [-4.984, 2.878, 0.823], [-4.984, 0.0, 1.417], [-7.476, -4.316, 1.417], [-2.492, 4.316, 1.417], [-4.228, 1.567, 2.24], [-6.72, -0.128, 2.24], [-4.005, -1.439, 2.24], [-6.72, -2.75, 2.24], [-1.736, -0.128, 2.24], [-6.498, 2.878, 2.24], [-1.736, 5.884, 2.24], [-4.228, 4.188, 2.24], [-1.513, 2.878, 2.24], [-2.492, 1.439, 3.064], [-4.984, -2.878, 3.064], [0.0, 5.755, 3.064], [0.0, 2.878, 3.657], [-2.492, -1.439, 3.657], [-4.984, 2.878, 3.657], [-5.742, -1.567, 4.496], [-3.245, 0.128, 4.502], [-5.963, 1.444, 4.494], [-0.76, 7.063, 4.494], [-5.74, 4.444, 4.496], [-0.978, 1.442, 4.502], [-3.251, 2.747, 4.502], [-0.752, 4.443, 4.494], [-3.469, 5.757, 4.496], [-4.987, 0.004, 5.294], [-7.479, -4.321, 5.295], [-2.487, 4.317, 5.294], [-2.492, 1.44, 5.912], [-4.985, -2.877, 5.89], [0.0, 5.756, 5.896], [-6.715, -3.003, 6.737], [-4.227, -1.315, 6.735], [-4.009, 4.32, 6.736], [-1.73, 3.014, 6.746], [-1.508, -0.007, 6.746], [-4.236, 1.312, 6.746], [-1.728, 5.624, 6.747], [-6.725, 3.003, 6.746], [-6.497, 0.009, 6.746], [-2.502, 7.182, 7.537], [-7.46, -1.44, 7.537], [-4.989, 2.894, 7.537], [-0.01, 0.041, 8.132], [-2.522, 4.289, 8.131], [-4.943, -0.009, 8.13], [-3.219, -0.108, 8.988], [-3.467, 2.844, 8.988], [-0.787, 1.584, 8.988], [-3.222, 5.85, 9.002], [-5.785, 4.186, 9.005], [-5.942, -1.397, 9.004], [-0.765, 4.218, 9.012], [-5.761, 1.547, 9.012], [-0.945, 7.187, 9.015], [-7.474, 1.437, 9.74], [-4.983, -2.875, 9.939], [-2.492, 1.441, 10.007], [-0.035, 2.923, 10.327], [-2.432, 7.204, 10.327], [-5.006, 2.828, 10.328], [-4.359, 4.345, 11.174], [-4.069, -1.63, 11.174], [-6.518, -2.706, 11.178], [-4.076, 1.456, 11.254], [-1.686, 2.804, 11.255], [-1.713, 0.062, 11.255], [-6.672, 0.163, 11.366], [-1.51, 5.7, 11.372], [-6.767, 2.781, 11.377], [-4.839, -0.113, 11.734], [-2.663, 4.248, 11.74], [-7.45, -4.128, 11.742], [-0.001, 5.758, 12.859], [-3.455, 4.531, 14.039], [-4.69, -0.952, 14.034], [-6.804, -3.598, 14.044], [-0.404, 3.789, 14.109], [-5.568, 2.056, 14.117], [-1.497, 7.082, 14.124], [-2.486, 1.434, 14.322], [-4.984, 5.759, 15.562], [-7.084, 3.206, 15.667], [-6.118, 0.199, 15.67], [-1.729, 5.18, 15.668], [-3.979, 2.819, 15.699], [-0.54, 2.045, 15.704], [-2.954, -0.552, 15.703], [-5.359, 3.94, 17.446], [-6.363, -1.655, 17.458], [-1.075, 0.183, 17.411], [-3.229, 6.329, 17.448], [0.004, 5.746, 17.488], [-2.117, 3.283, 17.416], [-4.28, 0.83, 17.409], [-4.981, 5.743, 19.125], [-6.03, 0.198, 19.111], [-0.686, 2.033, 19.107], [-2.875, -0.435, 19.097], [-7.11, 3.288, 19.104], [-1.79, 5.139, 19.113], [-3.931, 2.689, 19.092], [-3.55, 4.499, 20.797], [-4.626, -1.035, 20.813], [-6.768, -3.509, 20.801], [-1.428, 6.992, 20.794], [-5.689, 2.057, 20.795], [-0.343, 3.906, 20.782], [-2.504, 1.431, 20.76], [-4.97, 5.704, 22.473], [-6.051, 0.237, 22.482], [-0.743, 2.052, 22.451], [-2.843, -0.387, 22.483], [-7.113, 3.274, 22.474], [-1.77, 5.13, 22.472], [-3.907, 2.659, 22.484], [-5.324, 3.877, 24.186], [-6.416, -1.682, 24.086], [-1.076, 0.235, 24.11], [-3.194, 6.362, 24.13], [-0.012, 5.755, 24.188], [-2.109, 3.292, 24.134], [-4.27, 0.83, 24.197]]}, "structure_relaxed_in_r2scan": {"lattice_angstrom": [[0.0, 8.633, 0.0], [-7.476, -4.317, 0.0], [0.5, -3.964, 41.508]], "species": ["Nb", "Nb", "Nb", "Nb", "Nb", "Nb", "Nb", "S", "S", "S", "S", "S", "S", "S", "Nb", "Ga", "Ga", "Ga", "O", "O", "O", "O", "O", "O", "O", "O", "O", "Ga", "Ga", "Ga", "Ga", "Ga", "Ga", "O", "O", "O", "O", "O", "O", "O", "O", "O", "Ga", "Ga", "Ga", "Ga", "Ga", "Ga", "O", "O", "O", "O", "O", "O", "O", "O", "O", "Ga", "Ga", "Ga", "Ga", "Ga", "Ga", "O", "O", "O", "O", "O", "O", "O", "O", "O", "Ga", "Ga", "Ga", "Ga", "Ga", "Ga", "O", "O", "O", "O", "O", "O", "O", "O", "O", "Ga", "Ga", "Ga", "Ga", "Ga", "Ga", "O", "O", "O", "O", "O", "O", "O", "O", "O", "Ga", "Ga", "Ga", "Ga", "Ga", "Ga", "O", "O", "O", "O", "O", "O", "O", "O", "O", "Ga", "Ga", "Ga", "Ga", "Ga", "Ga", "O", "O", "O", "O", "O", "O", "O", "O", "O", "Ga", "Ga", "Ga", "Ga", "Ga", "Ga", "O", "O", "O", "O", "O", "O", "O", "O", "O", "Ga", "Ga", "Ga", "Ga", "Ga", "Ga", "O", "O", "O", "O", "O", "O", "O", "O", "O", "Ga", "Ga", "Ga", "Ga", "Ga", "Ga", "O", "O", "O", "O", "O", "O", "O", "O", "O", "Ga", "Ga", "Ga", "Nb", "S", "S", "S", "S", "S", "S", "S", "Nb", "Nb", "Nb", "Nb", "Nb", "Nb", "Nb", "S", "S", "S", "S", "S", "S", "S", "Nb", "Nb", "Nb", "Nb", "Nb", "Nb", "Nb", "S", "S", "S", "S", "S", "S", "S", "Nb", "Nb", "Nb", "Nb", "Nb", "Nb", "Nb", "S", "S", "S", "S", "S", "S", "S"], "cartesian_positions_angstrom": [[-6.559, 3.914, -15.826], [-5.499, 1.17, -15.8], [-3.26, 3.538, -15.777], [-0.274, 3.118, -15.758], [-4.17, -1.925, -15.733], [-2.328, 0.392, -15.727], [-1.197, 6.083, -15.705], [-6.179, -2.647, -14.385], [-7.253, 0.551, -14.098], [-1.93, 2.324, -14.091], [-5.075, 2.952, -14.198], [-4.152, -0.1, -14.132], [-2.914, 5.327, -14.126], [-0.786, 7.944, -14.123], [-0.016, 2.901, -12.744], [-0.114, 8.445, -11.814], [-2.552, 4.481, -11.828], [-4.776, 0.001, -11.798], [-6.775, -2.829, -11.345], [-6.635, -0.183, -11.266], [-1.488, 2.957, -11.206], [-6.549, 2.785, -11.224], [-4.112, 1.562, -11.207], [-4.235, 4.27, -11.207], [-4.058, -1.526, -11.155], [-1.628, 5.876, -11.137], [-1.782, -0.044, -11.137], [-5.012, -2.897, -10.332], [-7.45, 1.424, -10.299], [-2.477, 1.461, -10.292], [-4.972, 2.877, -10.033], [-2.493, 7.186, -9.93], [-0.008, 2.886, -9.695], [-5.758, 4.428, -9.02], [-5.934, 1.429, -9.01], [-3.247, 2.766, -8.989], [-5.763, -1.571, -8.962], [-0.957, 1.452, -8.94], [-0.742, 4.434, -8.93], [-3.467, 5.773, -8.928], [-0.771, 7.062, -8.926], [-3.234, 0.107, -8.924], [-7.463, 4.292, -8.136], [-4.968, 0.015, -8.137], [-2.517, 4.322, -8.133], [-4.97, 5.753, -7.539], [-0.006, 5.768, -7.524], [-2.502, 1.429, -7.522], [-6.496, 0.006, -6.726], [-6.71, -3.011, -6.728], [-1.737, 3.002, -6.721], [-4.008, 4.313, -6.718], [-6.71, 3.007, -6.718], [-4.234, 1.313, -6.713], [-4.238, -1.306, -6.71], [-1.503, 0.007, -6.703], [-1.738, 5.617, -6.702], [0.003, 2.876, -5.9], [-2.494, -1.437, -5.904], [-4.982, 2.879, -5.894], [-4.985, -0.002, -5.3], [-7.478, -4.316, -5.298], [-2.488, 4.318, -5.297], [-3.248, -0.128, -4.479], [-0.755, 1.569, -4.482], [-3.47, 2.879, -4.479], [-5.741, 4.188, -4.479], [-3.251, 5.885, -4.48], [-5.965, -1.44, -4.481], [-0.754, 4.186, -4.48], [-5.741, 1.567, -4.48], [-0.978, 7.193, -4.478], [-2.492, 1.439, -3.657], [-4.984, -2.878, -3.657], [0.0, 5.755, -3.657], [0.0, 2.878, -3.064], [-2.492, -1.439, -3.064], [-4.984, 2.878, -3.064], [-6.72, 0.128, -2.24], [-1.736, 2.75, -2.24], [-6.498, -2.878, -2.24], [-1.736, 0.128, -2.24], [-4.228, -1.567, -2.24], [-1.513, 5.755, -2.24], [-4.228, 4.445, -2.24], [-6.72, 2.75, -2.24], [-4.005, 1.439, -2.24], [-4.984, 0.0, -1.417], [-7.476, -4.316, -1.417], [-2.492, 4.316, -1.417], [-2.492, 1.439, -0.823], [-4.984, 5.755, -0.823], [-7.476, 1.439, -0.823], [-0.757, 1.311, 0.0], [-5.741, -1.311, 0.0], [-0.979, 4.316, 0.0], [-3.249, 5.627, 0.0], [-0.757, 7.322, 0.0], [-3.471, 0.0, 0.0], [-5.741, 1.311, 0.0], [-3.249, 3.006, 0.0], [-5.963, 4.316, 0.0], [0.0, 2.878, 0.823], [-2.492, -1.439, 0.823], [-4.984, 2.878, 0.823], [-4.984, 0.0, 1.417], [-7.476, -4.316, 1.417], [-2.492, 4.316, 1.417], [-4.228, 1.567, 2.24], [-6.72, -0.128, 2.24], [-4.005, -1.439, 2.24], [-6.72, -2.75, 2.24], [-1.736, -0.128, 2.24], [-6.498, 2.878, 2.24], [-1.736, 5.884, 2.24], [-4.228, 4.188, 2.24], [-1.513, 2.878, 2.24], [-2.492, 1.439, 3.064], [-4.984, -2.878, 3.064], [0.0, 5.755, 3.064], [0.0, 2.878, 3.657], [-2.492, -1.439, 3.657], [-4.984, 2.878, 3.657], [-5.741, -1.566, 4.481], [-3.247, 0.128, 4.485], [-5.964, 1.44, 4.477], [-0.757, 7.064, 4.478], [-5.742, 4.444, 4.48], [-0.98, 1.44, 4.486], [-3.25, 2.747, 4.485], [-0.756, 4.445, 4.477], [-3.47, 5.755, 4.48], [-4.987, 0.003, 5.298], [-7.479, -4.32, 5.299], [-2.488, 4.316, 5.299], [-2.492, 1.438, 5.913], [-4.985, -2.879, 5.893], [-0.0, 5.755, 5.896], [-6.719, -3.006, 6.716], [-4.228, -1.313, 6.714], [-4.009, 4.316, 6.715], [-1.728, 3.015, 6.72], [-1.509, -0.013, 6.722], [-4.239, 1.311, 6.72], [-1.733, 5.622, 6.717], [-6.725, 3.006, 6.718], [-6.496, 0.003, 6.717], [-2.504, 7.178, 7.534], [-7.46, -1.441, 7.533], [-4.992, 2.892, 7.533], [-0.017, 0.034, 8.134], [-2.516, 4.284, 8.133], [-4.946, -0.005, 8.132], [-3.211, -0.106, 8.944], [-3.474, 2.837, 8.946], [-0.794, 1.587, 8.948], [-3.227, 5.848, 8.969], [-5.781, 4.188, 8.971], [-5.948, -1.404, 8.967], [-0.753, 4.221, 8.97], [-5.769, 1.556, 8.969], [-0.955, 7.172, 8.973], [-7.474, 1.438, 9.76], [-4.986, -2.877, 9.932], [-2.494, 1.439, 9.992], [-0.039, 2.926, 10.309], [-2.433, 7.196, 10.312], [-5.012, 2.829, 10.31], [-4.345, 4.342, 11.141], [-4.084, -1.613, 11.125], [-6.535, -2.725, 11.133], [-4.083, 1.442, 11.189], [-1.702, 2.816, 11.195], [-1.7, 0.063, 11.191], [-6.676, 0.16, 11.305], [-1.521, 5.697, 11.327], [-6.772, 2.778, 11.314], [-4.843, -0.11, 11.748], [-2.669, 4.243, 11.778], [-7.455, -4.134, 11.765], [-0.001, 5.752, 12.85], [-3.427, 4.547, 14.066], [-4.698, -0.931, 14.001], [-6.801, -3.616, 14.035], [-0.394, 3.769, 14.049], [-5.56, 2.075, 14.046], [-1.506, 7.109, 14.054], [-2.488, 1.454, 14.324], [-4.992, 5.796, 15.545], [-7.123, 3.18, 15.643], [-6.112, 0.243, 15.618], [-1.615, 5.207, 15.639], [-4.007, 2.807, 15.689], [-0.515, 2.047, 15.682], [-2.971, -0.544, 15.676], [-5.378, 3.963, 17.397], [-6.36, -1.634, 17.415], [-1.08, 0.187, 17.354], [-3.201, 6.318, 17.369], [0.042, 5.744, 17.445], [-2.104, 3.295, 17.335], [-4.271, 0.829, 17.322], [-4.955, 5.792, 19.033], [-5.968, 0.204, 19.05], [-0.684, 2.061, 19.07], [-2.921, -0.45, 19.044], [-7.117, 3.28, 19.038], [-1.786, 5.158, 19.05], [-3.943, 2.664, 19.018], [-3.538, 4.481, 20.684], [-4.627, -1.042, 20.795], [-6.768, -3.49, 20.727], [-1.443, 7.011, 20.697], [-5.681, 2.081, 20.689], [-0.32, 3.934, 20.706], [-2.521, 1.437, 20.637], [-4.941, 5.61, 22.365], [-6.017, 0.343, 22.388], [-0.826, 2.064, 22.351], [-2.804, -0.338, 22.384], [-7.101, 3.26, 22.333], [-1.797, 5.148, 22.35], [-3.899, 2.634, 22.38], [-5.322, 3.855, 24.109], [-6.421, -1.676, 23.888], [-1.032, 0.255, 23.992], [-3.199, 6.379, 24.01], [-0.022, 5.768, 24.1], [-2.101, 3.322, 24.021], [-4.229, 0.827, 24.108]]}}], "notes_on_the_results": {"notes": ["the search could add or remove atoms at the chemical potentials given, as if from a reservoir, and the interface energy includes what that gained; had the two crystals been their only source, with pure elements left over, the same cells would give 1.08 J/m², or less if those elements reacted in turn"]}, "run_times": ["structure search with the learned potential PET-MAD (230 atoms): 883 s on 16 vCPUs (AMD EPYC).", "r²SCAN relaxation in our DFT code (230 atoms): 835 s on 16 vCPUs (Intel Xeon).", "r²SCAN single point in our DFT code (230 atoms): 1,944 s on 16 vCPUs (Intel Xeon)."]}